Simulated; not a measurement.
{"formula": "Gd6CoTe2", "space_group": "P-62m", "property": "Mössbauer parameters", "of": {"nucleus": "155Gd"}, "method": {"name": "r²SCAN+rVV10", "program": "dft", "known_error": "In our tests its isomer shifts missed 17 measured ones by 0.02 mm/s on average, of a range of 0.7."}, "notes": ["The parameters are for atoms at rest. Velocities are for the γ ray of 86.5 keV. The coupling is eQVzz, for the ground level's tabulated quadrupole moment Q of +1270 mb (Stone, IAEA, INDC(NDS)-0833, 2021). A site's number counts its element's sites in the structure's order.", "The isomer shift is against a source in SmPd₃, from the density at the nucleus by a straight line that is fitted to the measured shifts of 17 sites. Thirteen of those sites are in closely related silicides, and none is in an oxide. In our tests on three metals, Vzz was 0.4 to 1.6 times the measured one.", "Spin–orbit coupling is left out, which can move the gradients at and beside Gd and Te. In our tests it moved some heavy elements' by next to nothing, and Bi's in Bi₂Se₃ by over half.", "The gradients are those of the magnetic state, whose order, uneven filling of the orbitals or slight distortion can give a site a gradient or an asymmetry that the structure's symmetry forbids.", "The remaining notes are on the crystal's structure and ground state.", "r²SCAN+rVV10 can give a metal moments that are too large, or that the real one lacks, and can choose the wrong order."], "values": {"sites": {"Gd1": {"isomer_shift_mm_per_s": 0.4, "quadrupole_coupling_mm_per_s": -2.41, "Vzz_1e21_V_per_m2": -5.48, "asymmetry": 0.64, "Vzz_axis": "at right angles to c (towards a neighbouring Co)"}, "Gd2": {"isomer_shift_mm_per_s": 0.12, "quadrupole_coupling_mm_per_s": -4.02, "Vzz_1e21_V_per_m2": -9.14, "asymmetry": 0.4, "Vzz_axis": "along c"}}, "mean_isomer_shift_mm_per_s": 0.26}, "structure": {"cell": {"a": 8.419, "c": 3.951}, "sites": [["Gd", "3f", 0.4073, 0, 0], ["Gd", "3g", 0.7616, 0, 0.5], ["Co", "1a", 0, 0, 0], ["Te", "2d", "1/3", "2/3", 0.5]], "relaxed_in": "r²SCAN+rVV10", "starting_structure": "a calculated one from the Open Quantum Materials Database"}, "ground_state": {"method": "r²SCAN+rVV10", "program": "dft", "energy_above_hull_meV_per_atom": 19, "magnetic_order": "ferrimagnetic"}, "notes_on_the_results": {"notes": ["No hyperfine field is given, since in our tests at Eu and Gd its contact part was 3 to 8 times the whole measured field."]}, "run_times": {"this_property": ["r²SCAN+rVV10 single point with electric field gradients, 2 runs (9 atoms, spin-polarised): 1.8 min (1,024 k-points) and 3.1 min (2,100 k-points) on 16 vCPUs (AMD EPYC)."]}}